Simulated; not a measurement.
{"formula": "Y2Au2Al3", "space_group": "C2/m", "property": "optical response and colour of a metal", "method": {"name": "r²SCAN", "program": "dft", "known_error": "In our tests on 21 metals, its reflectance near 633 nm missed the measured one by 4 percentage points in the median, but by 19 to 28 in copper, TiN and AuAl₂, and in an earlier test by 38 in VN."}, "notes": ["The spectrum is that of independent particles, without local fields or spin–orbit coupling. The free electrons' damping isn't calculated, but taken as 0.1 eV. The transitions between bands are smeared by 0.1 eV, and their lifetimes, which would smooth peaks and dips, are left out.", "A reflectance is a flat surface's at normal incidence, and the colour is that of its mirror reflection in daylight. They and ε are means over polarisations. The film is free-standing and has that mean ε, and the sunlight is AM1.5G. The sphere is far smaller than the wavelength, and a value for a range is a mean over photon energy.", "r²SCAN puts the filled d bands of Au too high, so any transitions from them begin too low, in a true metal by some tenths of an eV.", "The lowest plasmon is taken as the first energy at which ε₁ rises through zero with an ε₂ under 2, or under 5 if that zero is sharp. The strongest peak of energy loss can lie far higher. Over 8 eV ε₁ often grazes zero, so the plasmon can be many eV wide, and another zero could have counted. Its energy hasn't been tested against measurement."], "values": {"unscreened_plasma_energy_of_free_electrons_eV": 3.58, "least_unscreened_plasma_energy_over_polarisations_eV": 2.91, "polarisation_of_plasmon_and_onset": "in the direction in which the crystal conducts best", "lowest_plasmon_eV": 13.93, "interband_onset_eV": null, "reflectance_percent": {"450 nm": 52, "550 nm": 56, "633 nm": 59, "650 nm": 59}, "permittivity_at_633_nm": {"ε1": -6.5, "ε2": 20}, "interband_ε2": {"0.5 eV": 58, "0.75 eV": 56, "1 eV": 47, "1.25 eV": 36, "1.5 eV": 26, "2 eV": 19, "3 eV": 9.9, "5 eV": 7.6}, "plasmonic_quality_−ε1/ε2_at_633_nm": 0.32, "colour_CIELAB": {"L*": 80, "a*": 0, "b*": 5, "C*": 5}, "sunlight_absorbed_by_an_opaque_piece_percent": 40, "daylight_through_a_10_nm_film_percent": 27, "width_of_hyperbolic_range_eV": 0.0, "absorption_of_a_small_sphere_in_water_um2_per_um3": {"400 to 700 nm": 19, "700 to 1350 nm": 5.0}, "mean_interband_ε2_from_800_to_2500_nm": 45}, "structure": {"cell": {"a": 10.528, "b": 4.316, "c": 6.824, "beta": 114.91}, "sites": [["Y", "4i", 0.3524, 0, 0.219], ["Au", "4i", 0.3512, 0, 0.7615], ["Al", "2a", 0, 0, 0], ["Al", "4i", 0.1055, 0, 0.4312]], "relaxed_in": "r²SCAN", "starting_structure": "a calculated one from the Alexandria database"}, "ground_state": {"method": "r²SCAN", "program": "dft", "energy_above_hull_meV_per_atom": 45, "magnetic_order": "none"}, "notes_on_the_results": {"notes": ["The free electrons' plasma energy is 3.58 eV (4.0 along a, 3.7 along b and 2.9 perpendicular to the ab plane). The plasmon is given for light polarised in the direction in which the crystal conducts best. That polarisation's ε₁ first rises through zero at 3.02 eV, but with an ε₂ of 9.3 that is too damped to count as a plasmon. The lowest zero that is sharp, or has little loss, is the plasmon at 13.93 eV.", "Up to 8 eV, the mean ε₂ of the transitions between bands has a local peak of 60 at 0.6 eV. For light polarised in the direction in which the crystal conducts best, the ε₂ of the transitions between bands is already over 1 at 0.3 eV, the lowest energy that is looked at, so no onset is given. A clear window, in which it stays under 1 just above the plasmon, is looked for only where the plasmon lies under 5 eV.", "At 633 nm, by axis, ε is −15 + 25i at 53° from a, −4.5 + 20i along b and 0.21 + 15i at 28° from c. Depending on the polarisation, the reflectance runs from 49 to 70%, a contrast of 21 points.", "The absorption of a small sphere of it in water has no strong, clear peak between 0.5 and 5 eV, but rises to 66 μm² per μm³ by 5 eV. The sphere's plasmon needs ε₁ near −3.5 and a small ε₂.", "From 1.94 eV to 4.37 eV, ε₁ is negative for one polarisation and positive for another, and that is the widest of several such stretches. But to count as hyperbolic it has to be larger in size than ε₂ in both, and no such range is 0.05 eV wide. Within that stretch it comes nearest at 3.51 eV, where ε is −2.4 + 9.9i nearly perpendicular to the ab plane and 2.4 + 9.7i along b."]}, "run_times": {"this_property": ["r²SCAN single point with independent-particle optics (7 atoms, 480 k-points, 240-point k-mesh for the optics, 87 bands, k·p interpolation between the k-points): 96 s on 4 vCPUs (AMD EPYC)."]}}